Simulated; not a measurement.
{"material": "amorphous Si₁O₀.₈N₀.₈ on GaN", "family": "amorphous insulators on GaN and silicon carbide", "design": {"channel": "GaN", "host": "Si", "guest": "Si", "share": 0.3, "nitrogen": 0.5}, "what": "band alignment of amorphous Si₁O₀.₈N₀.₈ on GaN(0001)", "method": "The line-up is the mean of 10 stacks in r²SCAN, and the insulator's edges are the median of 5 vibrating cells in dielectric-dependent PBE0. All were quenched with the learned potential PET-MAD. The channel's edges are HSE06's, with spin–orbit coupling. The code is our DFT code, but for the channel's lattice and spin–orbit shift and the permittivity, which are VASP's. The interfaces are abrupt, with no interlayer. A stack has a gap if r²SCAN gives it over 0.3 eV at its one k-point. The others are averaged in, and the barriers are unsound if they are the majority. The optical permittivity is from r²SCAN in VASP.", "check_against_measurements": {"summary": "Barriers for holes were compared with 18 photoemission values from three groups, mostly of simple oxides on GaN. A change of insulator within one group's values was 0.63 eV off, against 1.03 eV for predicting no change, but among the metal oxides alone it was hardly better than predicting no change. Barriers for electrons failed the same check (1.6 eV off, no better than no change), and oxynitrides, the interface's own dipole and the other properties are unchecked.", "properties": {"barrier for holes": {"bar": "missed, with an error in a change of 0.63 eV, where 0.5 was allowed and predicting no change gives 1.03", "least_change_taken_as_resolved": "0.65 eV"}}, "failed": {"barrier for electrons": "an error in a change of 1.63 eV, against a bar of 0.50 and 1.60 for predicting no change"}}, "known_limit": "Against 12 measured cases on GaN and SiC, ten of this method's conduction edges were within about 0.8 eV, as often high as low. MgO's was about 3 eV too low, and that of an oxide of Al and Ti 1.5 eV too high. So a change in the barrier for electrons between insulators was no better than predicting none.", "caveats": ["By our own rule, a cell is partly crystallised if its cations' strongest Bragg peak is over half a perfect crystal's. Glassy ones have 0.15 to 0.4 of it, and some lie between.", "The hybrid's gaps of these glasses can miss those of real films by about 2 eV either way. Silica's is 9.9 eV against a measured 8.9 (Afanas'ev and Stesmans, 2000), and MgO's barriers on GaN are 2.3 eV for holes and 0.1 for electrons, against a measured 1.2 and 2.8 (Supardan and colleagues, 2019)."], "against_photoemission": "This very pair wasn't compared. In the check's SiO₂ on GaN, the barrier for holes is within 0.1 eV of the median of 2 series of measurements (whose values span 1.2 eV). In the check's Si₃N₄ on GaN, the barrier for holes is 0.53 eV above one group's measured value. Nitrogen moves the valence edge, and this design may miss by another amount.", "percent_of_stacks_with_a_gap": 60.0, "channel_gap_ev": 3.154, "values": {"electron_barrier_ev": 3.213, "hole_barrier_ev": 0.06, "insulator_gap_ev": 6.428, "density_g_cm3": 2.489, "optical_permittivity": 2.884}, "standard_errors_of_sampling": {"electron_barrier_ev": 0.2, "hole_barrier_ev": 0.22, "insulator_gap_ev": 0.047, "density_g_cm3": 0.036, "optical_permittivity": 0.039}, "partly_crystallised_but_counted_with_the_rest": {"stacks": "0 of 10", "cells_of_the_glass": "0 of 5"}, "definitions": "The barrier for holes is the channel's valence edge less the insulator's, and that for electrons is the insulator's conduction edge less the channel's. By our own rule, the glass's valence edge passes over one filled level for every 20 anions, which in oxides usually puts it 0.2 to 0.7 eV under the highest, and with nitrogen can put it further. Its conduction edge passes over up to as many empty levels that are spread over fewer than ten atoms.", "run_times": ["r²SCAN and HSE06 on the channel's crystal in our DFT code (4 atoms): 11 s on 16 vCPUs (Intel Xeon).", "melt, quench and vibrations of the glass with PET-MAD, 6 runs (125 atoms): 1,807 to 3,124 s each on 4 vCPUs (AMD EPYC).", "r²SCAN relaxation of the glass in our DFT code, 5 runs (125 atoms): 89 to 434 s each on 16 vCPUs (AMD EPYC).", "levels of the glass in our DFT code, once with HSE06 and twice with dielectric-dependent PBE0, 5 runs (125 atoms): 281 to 481 s each on 16 vCPUs (AMD EPYC, Intel Xeon).", "r²SCAN relaxation of the glass in our DFT code, with no result: 279 s on 16 vCPUs (AMD EPYC).", "melt and quench of the insulator on the channel with PET-MAD, 10 runs (308 atoms): 1,263 to 2,426 s each on 16 vCPUs (AMD EPYC).", "r²SCAN relaxation of the stack in our DFT code, 10 runs (398 atoms): 391 to 1,779 s each on 16 vCPUs (AMD EPYC, Intel Xeon)."]}